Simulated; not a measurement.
{"material": "amorphous SiO₂/largely crystalline HfO₂ with an oxide layer of 75% Sm and 25% Al", "family": "dipole layers between amorphous silica and largely crystalline hafnia", "design": {"dopant": "Sm", "codopant": "Al", "share": 25}, "added_cations_1e14_per_cm2": {"Al": 1.81, "Sm": 5.44}, "method": "Learned potentials made this structure. NEP89 quenched the two films, and PET-MAD relaxed them, and then, with every mass set to 25 u, melted the middle of the stack at 5000 K, held it at 3200 K for 4.5 ps, cooled it to 1400 K in 9 ps and then to 100 K, and relaxed it. r²SCAN in our DFT code at 500 eV (PAW, Γ point, dipole correction) then relaxed it for up to 12 steps, towards 0.12 eV/Å. Atoms tagged 0 stayed where the potentials put them, and those tagged 2 moved as one body. The undoped stacks' and crystalline oxides' values were calculated beforehand in our DFT code, with the same PAW files. A threshold shift is the vacuum step of a blank, which is the same stack with a layer of HfO₂, less this stack's. The learned potential is poor for open 4f shells, so it melted Y in place of Sm, and only the DFT relaxation tells the two apart. There Sm is trivalent, with its 4f electrons held in the core, so their levels are left out of the gap.", "check_against_measurements": "This method missed its check: for six elements, differences between mean shifts were 0.32 V off, where 0.25 was allowed and predicting no change gives 0.44. That supports a large change's direction, and not its size. The other quantities are unchecked. Measured with Al alone, in other stacks: +40 mV for each 10¹⁴/cm² (Suarez-Segovia et al., IEEE Electron Device Letters), and +0.12 V for 0.56 nm of its oxide (Zheng et al., IEEE Transactions on Electron Devices, 2022). No measured shift was compared for Sm.", "limits": "There is no silicon channel, gate metal or fixed charge, and the layer was put at the interface by hand. The potentials have no explicit long-range electrostatics. PET-MAD's energies favour large dipoles more than r²SCAN's do, so it probably exaggerates differences between layers. The slab's free faces can set its gap. The melt's height is fixed by an assumed volume for each oxide, which the added thickness mostly repeats.", "note": "This is one small glass. Its step scatters from glass to glass by 0.6 to 1.2 V, depending on the layer, so only the mean of many is a prediction. A state's shares are as our DFT code divides it among the atoms, and another division would give other shares.", "caution": "Some of these results are doubtful; see the notes after them.", "zero_of_the_shifts": "The blank only adds HfO₂ to HfO₂, which should shift nothing, yet its vacuum step lies 0.26 ± 0.05 V from that of the stack with no layer, for an unknown cause. So the zero of these shifts is unsure by about that much, and those from the blank were mostly more negative than the measured ones.", "threshold_shift_of_all_cells_V": {"mean": -0.41, "standard_error": 0.08, "cells": 128, "mean_from_the_stack_with_no_layer": -0.145}, "r2SCAN": {"vacuum_step_hafnia_less_silica_eV": -2.038, "slab_gap_eV": 3.46, "highest_filled_state_shares": {"O": 0.94, "Si": 0.04, "Hf": 0.0, "Sm": 0.01, "Al": 0.0}, "lowest_empty_state_shares": {"O": 0.42, "Si": 0.0, "Hf": 0.51, "Sm": 0.07, "Al": 0.0}, "threshold_shift_V": 0.623, "largest_force_left_eV_per_angstrom": 0.33, "dopants": {"Al": {"effective_coordination_number": 3.9, "oxygen_bond_angstrom": 1.742, "share_of_its_oxygens_on_Si": 0.62, "share_of_its_oxygens_on_Hf": 0.12}, "Sm": {"effective_coordination_number": 5.43, "oxygen_bond_angstrom": 2.353, "share_of_its_oxygens_on_Si": 0.44, "share_of_its_oxygens_on_Hf": 0.56}}, "Si_O_Si_bridges": 40, "oxygens_on_one_Si": 16, "O_O_bonds": 0}, "structure_from_the_learned_potentials": {"cell_angstrom": [10.5, 10.5, 29.0], "elements": "O O O O O Si Si O Si Si Si O Si Si O O O Si O Si Si O O Si Si Si O O O O O Si O O O O O O O O Si O O O Si O O O O O O O O Si O O O Si Si O Si Si Si O Si O Si O O O O O Hf O O O Hf O Hf O O O O O O O Hf O O O Hf Hf O O O O Hf O O O O O O Hf Hf O Hf O Hf O O Hf O O Hf Hf O O Hf O Hf O Hf O Hf O Hf O O Hf O Hf O O Hf O O O O O O O Hf Hf Sm Sm O O O Al O O Sm Sm Sm O O O Sm O Al O O O", "tags": "10101100000011110010110100110001001100111010000101011100101101001011011021122222121211221221222121211111111222211122211221121112221212122121121111111111111111111111", "positions_angstrom": [[9.653, 7.356, 10.366], [6.463, 9.793, 5.195], [8.268, 5.96, 12.153], [7.145, 3.904, 5.576], [5.758, 5.018, 12.369], [9.334, 0.79, 8.944], [5.062, 9.721, 6.033], [4.737, 3.018, 6.119], [2.286, 0.317, 6.112], [1.471, 7.931, 7.382], [6.609, 5.971, 8.468], [3.157, 4.156, 7.849], [2.062, 5.744, 11.739], [9.54, 5.925, 11.156], [1.22, 8.17, 8.98], [2.818, 4.473, 12.46], [5.326, 6.929, 8.094], [5.747, 4.28, 6.31], [5.111, 0.916, 14.227], [3.699, 2.698, 7.309], [0.203, 8.583, 10.176], [4.66, 2.602, 11.229], [3.79, 0.089, 5.476], [2.099, 4.399, 18.284], [8.681, 3.822, 6.144], [6.807, 9.943, 8.462], [10.028, 10.07, 9.786], [5.141, 9.84, 12.178], [4.597, 8.189, 5.923], [6.177, 4.528, 7.861], [0.676, 4.201, 8.488], [3.786, 1.94, 10.035], [8.748, 3.639, 7.764], [8.982, 10.395, 5.256], [0.431, 5.597, 11.913], [6.744, 5.868, 10.039], [1.889, 9.407, 6.824], [8.011, 6.479, 7.747], [9.823, 2.167, 9.694], [7.716, 0.749, 8.893], [2.162, 4.275, 9.132], [4.516, 2.015, 8.528], [7.052, 2.956, 14.511], [9.978, 0.842, 7.472], [9.97, 1.032, 5.856], [5.452, 10.163, 7.572], [8.366, 7.775, 5.433], [2.395, 2.913, 9.986], [2.732, 6.909, 7.129], [0.889, 8.958, 11.586], [0.962, 0.732, 5.248], [4.131, 9.046, 14.653], [3.113, 0.541, 10.377], [4.266, 10.199, 13.481], [9.45, 2.54, 5.497], [2.49, 1.681, 6.986], [6.201, 7.556, 11.947], [7.912, 9.303, 5.774], [6.444, 9.102, 11.542], [6.479, 9.236, 9.891], [9.066, 6.73, 6.488], [6.706, 6.06, 11.649], [4.341, 6.862, 6.784], [4.889, 5.607, 5.879], [5.548, 2.402, 14.715], [9.337, 5.275, 5.806], [9.745, 3.678, 9.026], [7.805, 9.602, 12.231], [0.046, 7.358, 6.818], [2.369, 5.564, 10.118], [9.24, 4.701, 10.138], [7.828, 9.237, 7.408], [9.64, 9.339, 22.265], [9.286, 4.482, 17.99], [1.276, 3.415, 19.237], [0.252, 0.589, 21.986], [6.971, 7.589, 23.356], [5.82, 2.339, 23.795], [4.38, 2.337, 22.276], [3.012, 9.33, 23.738], [1.305, 6.426, 15.375], [0.568, 5.839, 23.801], [10.174, 0.52, 13.167], [5.82, 5.842, 23.795], [3.608, 3.965, 17.913], [9.005, 2.266, 19.757], [6.972, 4.09, 23.361], [3.01, 5.834, 23.749], [8.834, 10.459, 17.818], [0.253, 4.087, 21.989], [9.637, 2.339, 22.268], [5.828, 7.298, 18.621], [2.975, 0.587, 21.79], [5.5, 4.087, 21.98], [3.011, 2.33, 23.754], [7.099, 8.766, 19.308], [9.638, 5.839, 22.264], [0.911, 0.882, 18.953], [0.568, 2.336, 23.805], [2.688, 10.476, 13.204], [4.115, 2.038, 20.091], [3.748, 0.636, 17.848], [8.932, 5.902, 15.753], [8.02, 0.274, 19.659], [0.071, 6.003, 16.832], [1.178, 4.161, 16.875], [3.972, 9.474, 16.616], [5.502, 7.585, 21.97], [4.383, 5.835, 22.275], [2.978, 7.575, 21.79], [8.259, 2.343, 23.733], [2.881, 7.527, 19.606], [6.597, 6.592, 16.932], [1.806, 6.01, 18.566], [1.72, 7.584, 23.375], [1.718, 4.084, 23.381], [8.228, 4.089, 21.776], [3.994, 9.302, 20.173], [4.97, 2.519, 18.373], [8.228, 0.593, 21.776], [6.969, 0.59, 23.359], [0.604, 3.35, 14.163], [2.812, 0.407, 19.668], [8.259, 9.34, 23.726], [10.373, 2.491, 18.064], [1.865, 9.309, 16.247], [0.471, 9.9, 17.574], [2.975, 4.077, 21.797], [0.569, 9.337, 23.802], [4.385, 9.335, 22.267], [9.695, 8.417, 14.345], [1.72, 0.585, 23.377], [1.711, 9.082, 19.012], [0.256, 7.59, 21.981], [8.16, 4.344, 19.655], [5.82, 9.339, 23.789], [8.26, 5.843, 23.728], [9.508, 9.382, 20.18], [8.23, 7.587, 21.774], [6.558, 3.803, 18.522], [6.53, 1.065, 18.637], [5.498, 0.589, 21.974], [7.247, 0.716, 16.641], [8.779, 7.573, 19.651], [1.354, 0.599, 11.593], [9.735, 1.938, 14.745], [5.61, 2.206, 16.379], [3.988, 7.906, 17.835], [7.244, 6.167, 19.552], [8.967, 9.796, 13.496], [4.484, 6.349, 19.904], [2.49, 6.98, 12.649], [1.496, 8.381, 13.96], [8.071, 7.992, 15.878], [2.178, 4.455, 14.677], [8.56, 2.401, 16.694], [9.619, 5.827, 20.202], [8.176, 10.43, 15.041], [7.47, 4.373, 16.417], [9.722, 7.796, 17.675], [4.491, 3.866, 12.4], [0.382, 1.204, 16.537], [4.39, 3.424, 14.194], [6.087, 9.513, 16.673]]}, "structure_after_r2SCAN": {"cell_angstrom": [10.5, 10.5, 29.0], "elements": "O O O O O Si Si O Si Si Si O Si Si O O O Si O Si Si O O Si Si Si O O O O O Si O O O O O O O O Si O O O Si O O O O O O O O Si O O O Si Si O Si Si Si O Si O Si O O O O O Hf O O O Hf O Hf O O O O O O O Hf O O O Hf Hf O O O O Hf O O O O O O Hf Hf O Hf O Hf O O Hf O O Hf Hf O O Hf O Hf O Hf O Hf O Hf O O Hf O Hf O O Hf O O O O O O O Hf Hf Sm Sm O O O Al O O Sm Sm Sm O O O Sm O Al O O O", "tags": "10101100000011110010110100110001001100111010000101011100101101001011011021122222121211221221222121211111111222211122211221121112221212122121121111111111111111111111", "positions_angstrom": [[9.733, 7.388, 10.373], [6.463, 9.793, 5.195], [8.388, 5.99, 12.149], [7.145, 3.904, 5.576], [5.975, 4.916, 12.374], [9.308, 0.789, 8.932], [5.062, 9.721, 6.033], [4.737, 3.018, 6.119], [2.286, 0.317, 6.112], [1.471, 7.931, 7.382], [6.609, 5.971, 8.468], [3.157, 4.156, 7.849], [2.227, 5.833, 11.589], [9.671, 5.968, 11.15], [1.252, 8.188, 8.974], [3.016, 4.585, 12.323], [5.326, 6.929, 8.094], [5.747, 4.28, 6.31], [5.199, 0.663, 14.026], [3.699, 2.698, 7.309], [0.249, 8.658, 10.153], [4.749, 2.572, 11.138], [3.79, 0.089, 5.476], [2.052, 4.078, 17.85], [8.681, 3.822, 6.144], [6.807, 9.943, 8.462], [9.952, 10.035, 9.711], [5.042, 9.716, 11.922], [4.597, 8.189, 5.923], [6.177, 4.528, 7.861], [0.676, 4.201, 8.488], [3.8, 1.911, 10.007], [8.748, 3.639, 7.764], [8.982, 10.395, 5.256], [0.593, 5.705, 11.911], [6.823, 5.824, 10.027], [1.889, 9.407, 6.824], [8.011, 6.479, 7.747], [9.81, 2.166, 9.689], [7.682, 0.754, 8.92], [2.161, 4.254, 9.106], [4.516, 2.015, 8.528], [7.16, 2.654, 14.127], [9.978, 0.842, 7.472], [9.97, 1.032, 5.856], [5.452, 10.163, 7.572], [8.366, 7.775, 5.433], [2.415, 2.925, 10.01], [2.732, 6.909, 7.129], [0.906, 9.102, 11.538], [0.962, 0.732, 5.248], [4.14, 8.815, 14.357], [3.112, 0.542, 10.371], [4.242, 10.043, 13.266], [9.45, 2.54, 5.497], [2.49, 1.681, 6.986], [6.193, 7.453, 11.925], [7.912, 9.303, 5.774], [6.378, 8.975, 11.401], [6.464, 9.083, 9.778], [9.066, 6.73, 6.488], [6.833, 6.015, 11.626], [4.341, 6.862, 6.784], [4.889, 5.607, 5.879], [5.651, 2.159, 14.389], [9.337, 5.275, 5.806], [9.748, 3.678, 9.026], [7.726, 9.508, 12.047], [0.046, 7.358, 6.818], [2.406, 5.585, 9.988], [9.35, 4.697, 10.193], [7.828, 9.237, 7.408], [9.674, 9.027, 21.876], [9.236, 4.258, 17.637], [1.279, 3.129, 18.861], [0.287, 0.277, 21.597], [7.006, 7.276, 22.967], [5.855, 2.027, 23.406], [4.415, 2.025, 21.887], [3.046, 9.018, 23.349], [1.313, 6.067, 15.018], [0.602, 5.527, 23.412], [9.973, 0.429, 12.878], [5.855, 5.53, 23.406], [3.529, 3.619, 17.372], [9.021, 1.984, 19.413], [7.007, 3.777, 22.972], [3.045, 5.522, 23.36], [8.804, 10.158, 17.474], [0.288, 3.775, 21.6], [9.672, 2.027, 21.879], [5.811, 7.04, 18.357], [3.009, 0.275, 21.402], [5.535, 3.775, 21.591], [3.046, 2.017, 23.365], [7.116, 8.5, 18.979], [9.673, 5.527, 21.875], [0.937, 0.592, 18.593], [0.603, 2.024, 23.416], [2.698, 10.492, 13.173], [4.097, 1.764, 19.731], [3.778, 0.376, 17.492], [8.918, 5.625, 15.355], [7.992, -0.052, 19.307], [0.035, 5.736, 16.442], [1.029, 3.804, 16.487], [3.988, 9.189, 16.311], [5.536, 7.273, 21.581], [4.418, 5.523, 21.886], [3.012, 7.263, 21.401], [8.294, 2.031, 23.344], [2.854, 7.2, 19.212], [6.533, 6.344, 16.653], [1.801, 5.689, 18.128], [1.755, 7.272, 22.986], [1.753, 3.772, 22.992], [8.263, 3.777, 21.388], [4.042, 8.978, 19.774], [4.942, 2.246, 18.028], [8.262, 0.281, 21.387], [7.003, 0.278, 22.97], [0.992, 2.673, 13.392], [2.831, 0.09, 19.301], [8.294, 9.028, 23.337], [10.345, 2.189, 17.725], [1.89, 9.065, 15.978], [0.453, 9.638, 17.236], [3.01, 3.765, 21.408], [0.604, 9.025, 23.414], [4.42, 9.023, 21.878], [9.693, 8.275, 14.081], [1.755, 0.273, 22.988], [1.719, 8.783, 18.689], [0.291, 7.278, 21.592], [8.16, 4.05, 19.297], [5.855, 9.027, 23.4], [8.295, 5.531, 23.339], [9.534, 9.077, 19.799], [8.265, 7.275, 21.385], [6.49, 3.541, 18.266], [6.509, 0.812, 18.33], [5.533, 0.277, 21.585], [7.247, 0.505, 16.338], [8.808, 7.268, 19.275], [1.338, 0.987, 11.663], [9.639, 1.914, 14.346], [5.701, 2.061, 16.056], [3.98, 7.581, 17.489], [7.257, 5.891, 19.206], [8.927, 9.624, 13.246], [4.463, 6.021, 19.561], [2.753, 7.132, 12.278], [1.534, 8.297, 13.662], [7.989, 7.822, 15.551], [2.276, 4.022, 14.434], [8.529, 2.151, 16.445], [9.65, 5.538, 19.825], [8.115, 10.242, 14.75], [7.35, 4.176, 16.107], [9.732, 7.516, 17.315], [4.638, 3.869, 12.244], [0.316, 0.928, 16.188], [4.513, 3.228, 13.952], [6.074, 9.264, 16.385]]}, "notes_on_the_results": {"known_limit": "Where our DFT code holds a lanthanide's 4f shell in the core, it uses pslibrary's PAW files with an added f projector. That projector was set by agreement with VASP, so a repeat in VASP isn't wholly independent. "}, "run_times": ["melt and quench of 2 cells with the learned potential PET-MAD, 64 runs (164 atoms): 2,030 to 4,439 s each on 4 vCPUs (AMD EPYC, Intel Xeon).", "r²SCAN relaxation in our DFT code, 128 runs (164 atoms): 111 to 1,265 s each on 16 vCPUs (AMD EPYC, Intel Xeon).", "HSE06 single point in our DFT code, 4 runs (164 atoms): 467 to 897 s each on 16 vCPUs (AMD EPYC, Intel Xeon)."]}